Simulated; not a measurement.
{"formula": "Ce2Sc2Si2O", "space_group": "I4/mmm", "property": "relaxed structure and formation energy", "method": {"name": "r²SCAN", "program": "dft", "known_error": "On alloys and other crystals with few anions or none in our tests, it missed measured formation enthalpies by 0.05 eV per atom and volumes by 1.5% on average. Its competing phases and elements may have used any of our builds. Put on one zero, their energies agreed within 0.13 meV per atom in nine of ten, but about one magnetic run in fifty ended in another state."}, "notes": ["A learned potential took the relaxation's first steps, and DFT finished it. No distortion of lower symmetry was looked for, except any that an order of spins or orbitals brings, so the crystal may be unstable against one.", "The hull is built from a list of measured and predicted phases of these elements, in the same method. Most of those were relaxed by a learned potential and then loosely by DFT, which in a few left the potential's cell as it was.", "In our tests the cohesive energies of 22 transition metals missed by 0.4 eV per atom on average, and a compound carries its elements' errors in proportion.", "The states at the Fermi level are averaged over about 0.1 eV.", "Our list of phases has no other structure of this formula, so none was compared.", "r²SCAN leaves the 4f electron of trivalent Ce at the Fermi level, which can make an insulator a metal. A partly filled 4f shell has several states in r²SCAN, and a calculation can end in one that is up to 0.1 eV per atom above the lowest.", "r²SCAN can give a metal moments that are too large, or that the real one lacks, and can choose the wrong order.", "The moment on Ce is the spin alone, without the orbital moment, which opposes the spin and is usually larger."], "values": {"formation_energy_eV_per_atom": -1.531, "energy_above_hull_meV_per_atom": 0, "cohesive_energy_eV_per_atom": 5.56, "band_gap_eV": 0.0, "states_at_fermi_level_per_eV_per_atom": 0.51, "unenhanced_sommerfeld_coefficient_mJ_per_K2_per_mol_of_atoms": 1.21, "density_g_per_cm3": 5.0, "volume_Å3_per_atom": 21.0, "magnetic_order": "ferromagnetic", "kind_of_order_is_decided_in_this_method": true, "net_moment_μB_per_formula_unit": 3.73, "dimensions_of_bonding": 3, "is_polar": false, "nearest_neighbours_Å": {"Sc–O": 2.15, "Ce–O": 2.76, "Sc–Si": 2.9}, "neighbours": {"Ce": "1 O at 2.76 Å, 5 Si (4 at 3.14 and 1 at 3.26 Å), 4 Sc at 3.50 Å and 4 Ce at 3.90 Å", "Sc": "2 O at 2.15 Å (180° apart), 4 Si at 2.90 Å, 4 Sc at 3.04 Å and 4 Ce at 3.50 Å", "Si": "4 Sc at 2.90 Å and 5 Ce (4 at 3.14 and 1 at 3.26 Å)", "O": "4 Sc at 2.15 Å and 2 Ce at 2.76 Å [OSc₄Ce₂ octahedron]"}, "shortest_distances_of_other_pairs_Å": {"Si–Si": 3.9}, "lowest_mixture_of_other_formulas": [{"formula": "Ce5Si3", "space_group": "I4/mcm", "share_of_atoms": 0.457, "formation_energy_eV_per_atom": -0.633, "structure_is_from": "the Materials Project"}, {"formula": "Sc5Si3", "space_group": "P6_3/mcm", "share_of_atoms": 0.305, "formation_energy_eV_per_atom": -0.81, "structure_is_from": "the Materials Project"}, {"formula": "Sc2O3", "space_group": "Ia-3", "share_of_atoms": 0.238, "formation_energy_eV_per_atom": -3.857, "structure_is_from": "the Materials Project"}], "energy_above_that_mixture_meV_per_atom": -77}, "structure": {"cell": {"a": 4.295, "c": 15.935}, "sites": [["Ce", "4e", 0, 0, 0.1732], ["Sc", "4c", 0, 0.5, 0], ["Si", "4e", 0, 0, 0.3776], ["O", "2a", 0, 0, 0]], "relaxed_in": "r²SCAN", "before_relaxation": {"source": "a guess, made by putting other elements into another crystal's structure, and relaxing or resizing it with learned potentials", "space_group": "I4/mmm", "cell": {"a": 4.321, "c": 15.76}, "sites": [["Ce", "4e", 0, 0, 0.1723], ["Sc", "4c", 0, 0.5, 0], ["Si", "4e", 0, 0, 0.3756], ["O", "2a", 0, 0, 0]]}}, "notes_on_the_results": {"notes": ["The formation energy is relative to fcc Ce, hcp Sc (ferromagnetic in r²SCAN, unlike the real metal; the moments lower that metal by about 40 meV per Sc atom), diamond Si and O₂ molecules.", "The relaxed crystal is itself among the listed phases, one built by analogy with a form of La₂Sc₂Si₂O.", "The search for the ground state has two passes, and its times and messages cover both. That descent is used where it ends clearly lower. The competing phases had no such descent, so a magnetic one may have a lower state too, which would raise the crystal against it.", "The filling of the orbitals can lower the symmetry, and so split sites and k-points that would be equivalent. The space group, polarity and names of k-points here are those of the structure with any slight distortion averaged out."]}, "run_times": {"relaxation_and_ground_state": ["The learned potential PET-MAD, first guess at the structure, which DFT may not use (7 atoms): 11 s on 4 vCPUs (Intel Xeon).", "r²SCAN single point, 15 runs (spin-polarised): from 10 s (7 atoms, 64 k-points) to 6.8 min (14 atoms, 288 k-points, light settings) on 4 vCPUs, summing to 31 min.", "r²SCAN single point, 7 runs (spin-polarised): from 24 s (14 atoms, 196 k-points, light settings) to 16 min (28 atoms, 144 k-points, light settings) on 16 vCPUs (Intel Xeon), summing to 41 min.", "r²SCAN relaxation, 3 runs (spin-polarised): from 66 s (7 atoms, 400 k-points, 7 steps) to 3.4 min (7 atoms, 576 k-points, 7 steps) on 16 vCPUs (Intel Xeon), summing to 6.4 min.", "r²SCAN relaxation, 3 runs (spin-polarised): from 3.4 min to 5.0 min (both of those: 14 atoms, 144 k-points, 6 steps) on 4 vCPUs (Intel Xeon), summing to 12 min.", "r²SCAN single point (7 atoms, 400 k-points, light settings): 6 s on 4 vCPUs (AMD EPYC).", "r²SCAN single point, 4 runs (14 atoms, spin-polarised): from 15 s (196 k-points, light settings) to 38 s (288 k-points) on 16 vCPUs (Intel Xeon), summing to 94 s.", "r²SCAN relaxation (14 atoms, 144 k-points, spin-polarised, 6 steps): 43 s on 16 vCPUs (Intel Xeon).", "r²SCAN search for the lowest filling of the orbitals, 12 runs (spin-polarised): from 38 s (7 atoms, 64 k-points) to 11 min (28 atoms, 144 k-points, light settings) on 4 vCPUs (Intel Xeon), summing to 48 min.", "r²SCAN relaxation, 3 runs (spin-polarised): from 2.4 min (7 atoms, 400 k-points, 6 steps) to 3.8 min (14 atoms, 144 k-points, 5 steps) on 4 vCPUs (Intel Xeon), summing to 9.3 min.", "r²SCAN single point, 4 runs (light settings): from 16 s (7 atoms, 400 k-points) to 1.8 min (14 atoms, 200 k-points, spin-polarised) on 4 vCPUs (Intel Xeon), summing to 4.6 min.", "r²SCAN single point with band energies (7 atoms, 576 k-points, bands at 172 k-points, spin-polarised): 86 s on 4 vCPUs (Intel Xeon).", "r²SCAN search for the lowest filling of the orbitals with band energies (7 atoms, 576 k-points, bands at 172 k-points, spin-polarised): 98 s on 4 vCPUs (Intel Xeon).", "Together these used 21 vCPU-hours."]}}